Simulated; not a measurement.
{"formula": "Cr5P4", "space_group": "I4/m", "property": "relaxed structure and formation energy", "method": {"name": "r²SCAN", "program": "dft", "known_error": "On magnetic metals in our tests, it missed measured formation enthalpies by 0.08 eV per atom and volumes by 2% on average. Its competing phases and elements may have used any of our builds. Put on one zero, their energies agreed within 0.13 meV per atom in nine of ten, but about one magnetic run in fifty ended in another state."}, "notes": ["A learned potential took the relaxation's first steps, and DFT finished it. No distortion of lower symmetry was looked for, except any that an order of spins or orbitals brings, so the crystal may be unstable against one.", "The hull is built from a list of measured and predicted phases of these elements, in the same method. Most of those were relaxed by a learned potential and then loosely by DFT, which in a few left the potential's cell as it was.", "In our tests the cohesive energies of 22 transition metals missed by 0.4 eV per atom on average, and a compound carries its elements' errors in proportion.", "The states at the Fermi level are averaged over about 0.1 eV.", "A label such as Cr1 counts that element's sites, in the structure's order.", "The formation energy is relative to antiferromagnetic bcc Cr and black P (measured enthalpies usually start from red P or else from white P, which lies higher).", "Our list of phases has no other structure of this formula, so none was compared.", "r²SCAN puts the magnetic metals Cr, Fe and Co too low in energy beside many of their compounds, so one that has been made can seem unstable, most of all where that element is among its competing phases. In our tests, the formation energies of CoSb, Co₂P, Zr₂Co, HfCo₂, FeGe, FeSi and Cr₃Si lay about 0.1 to 0.2 eV per atom above measured ones, but those of Pt's alloys with Cr or Fe (CrPt₃, FePt, FePt₃ and Fe₃Pt) lay about as far below.", "r²SCAN can give a metal moments that are too large, or that the real one lacks, and can choose the wrong order."], "structure": {"cell": {"a": 8.863, "c": 3.336}, "sites": [["Cr", "2a", 0, 0, 0], ["Cr", "8h", 0.3015, 0.3815, 0], ["P", "8h", 0.0622, 0.2706, 0]], "relaxed_in": "r²SCAN", "before_relaxation": {"source": "a calculated one from the Open Quantum Materials Database", "space_group": "I4/m", "cell": {"a": 8.783, "c": 2.973}, "sites": [["Cr", "2a", 0, 0, 0], ["Cr", "8h", 0.2978, 0.3807, 0], ["P", "8h", 0.0606, 0.2804, 0]]}}, "values": {"formation_energy_eV_per_atom": -0.424, "energy_above_hull_meV_per_atom": 92, "cohesive_energy_eV_per_atom": 3.87, "band_gap_eV": 0.0, "states_at_fermi_level_per_eV_per_atom": 0.52, "unenhanced_sommerfeld_coefficient_mJ_per_K2_per_mol_of_atoms": 1.23, "density_g_per_cm3": 4.87, "volume_Å3_per_atom": 14.56, "magnetic_order": "antiferromagnetic", "kind_of_order_is_decided_in_this_method": true, "net_moment_μB_per_formula_unit": 0.0, "dimensions_of_bonding": 3, "is_polar": false, "nearest_neighbours_Å": {"Cr–P": 2.34}, "neighbours": {"Cr1": "4 P at 2.46 Å and 8 Cr at 2.64 Å", "Cr2": "5 P (1 at 2.34, 2 at 2.40 and 2 at 2.46 Å) and 6 Cr (2 at 2.64, 2 at 2.90 and 2 at 3.01 Å)", "P": "6 Cr (1 at 2.34, 2 at 2.40 and 3 at 2.46 Å)"}, "lowest_mixture_of_other_formulas": [{"formula": "Cr4P3", "space_group": "C2/m", "share_of_atoms": 0.778, "formation_energy_eV_per_atom": -0.501, "structure_is_by_analogy": true}, {"formula": "CrP", "space_group": "Pnma", "share_of_atoms": 0.222, "formation_energy_eV_per_atom": -0.571, "structure_is_from": "the Materials Project"}], "energy_above_that_mixture_meV_per_atom": 92}, "notes_on_the_results": {"notes": ["Through its 4 P, Cr1 shares edges with 8 Cr, and corners with 4 Cr (Cr–P–Cr 128°). Through its 5 P, Cr2 shares edges with 8 Cr, and corners with 9 Cr (Cr–P–Cr 128 to 136°)."]}, "run_times": {"relaxation_and_ground_state": ["The learned potential PET-OMat, first guess at the structure, which DFT may not use (9 atoms): 7 s on 4 vCPUs (AMD EPYC).", "r²SCAN single point, 8 runs (9 atoms): from 7 s (324 k-points, light settings) to 16 s (324 k-points, spin-polarised, light settings) on 4 vCPUs (AMD EPYC), summing to 91 s.", "r²SCAN single point, 23 runs (spin-polarised): from 6 s (18 atoms, 162 k-points, light settings) to 23 s (18 atoms, 160 k-points, light settings) on 16 vCPUs (AMD EPYC), summing to 4.8 min.", "r²SCAN relaxation, 6 runs (spin-polarised): from 10 s (18 atoms, 144 k-points, 2 steps) to 23 s (9 atoms, 324 k-points, 13 steps) on 16 vCPUs (AMD EPYC), summing to 97 s.", "r²SCAN single point, 7 runs (9 atoms, spin-polarised): from 32 s (81 k-points) to 4.2 min (320 k-points, light settings) on 4 vCPUs (AMD EPYC), summing to 21 min.", "r²SCAN single point with band energies (18 atoms, 324 k-points, bands at 118 k-points, spin-polarised): 27 s on 16 vCPUs (AMD EPYC).", "Together these used 3.4 vCPU-hours."]}}